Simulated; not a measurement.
{"material": "amorphous B₀.₈Si₀.₂O₀.₆₄N₀.₆₄ on GaAs", "family": "amorphous insulators on silicon, germanium and other cubic channels", "design": {"channel": "GaAs", "host": "B", "guest": "Si", "share": 0.2, "nitrogen": 0.5}, "what": "band alignment of amorphous B₀.₈Si₀.₂O₀.₆₄N₀.₆₄ and GaAs(001), as the mean of 10 stacks", "method": "A stack is periodic, with two abrupt interfaces on GaAs(001), and has no native oxide, interlayer, hydrogen or fixed charge. Both of the channel's faces end in Ga. The insulator has just enough extra anions to take the electrons of the faces' cut bonds. The insulator was melted and quenched between the faces by the learned potential PET-MAD, with every mass set to 25 u, under restraints that keep the channel whole, its back bonds free of anions, the anions apart and the film unpolarised. Then r²SCAN relaxed it for up to about eight steps at one k-point, with the channel's inner planes held, and lined up the two sides by the potentials at their atoms. The insulator's edges are medians over 6 cells of the glass alone, which PET-MAD quenched and r²SCAN relaxed. They are from PBE0 with 1/ε∞ of exact exchange, in one snapshot of PET-MAD's zero-point and 300 K vibrations. The channel's edges are HSE06's at r²SCAN's lattice, with the valence edge raised as spin–orbit coupling raises r²SCAN's. The code is our DFT code, but for the channel's lattice and spin–orbit shift and the glass's ε∞, which are VASP's. The optical permittivity is from r²SCAN in VASP.", "check_against_measurements": {"summary": "This method failed its check, against internal photoemission from one group on 12 channels and photoemission from seven groups on silicon. Between channels, a change in the insulator's conduction edge over the channel's valence edge was 0.68 eV off (root mean square), where 0.5 was allowed and predicting no change gives 0.70. A change of insulator was 0.69 eV off for electrons, against 0.64, and 0.87 for holes, against 0.92. Without silica, both were about twice as far off as predicting no change. Against internal photoemission, the conduction edges of insulators other than silica lay 0.5 eV too low on silicon, on average, and 0.5 eV too high on germanium. Barriers for holes were 0.7 eV too high on average, and Al₂O₃'s and HfO₂'s on silicon 0.9 to 2.3 eV too high. Nine of the alloy channels weren't compared, SiGe among them. The channel's gap, which the barrier for electrons subtracts, is unchecked, as are the density, the permittivity and the bonds.", "properties": {}}, "caveats": ["The potential feels no long-range field, and it sets where the ions near the interface end up, and so the interface's dipole. Melting eight pairs again in r²SCAN moved their mean barriers by up to 0.7 eV, and the standard errors leave that out.", "A stack has a gap if r²SCAN gives it over 0.3 eV at its one k-point. The others are averaged in, and the mean is unsound if they are the majority.", "By our own rule, a cell is partly crystallised if its cations' strongest Bragg peak is over half a perfect crystal's. Glassy ones have 0.15 to 0.4 of it, and some lie between.", "The hybrid's gaps of these glasses can miss those of real films by about 2 eV either way. Silica's is 9.9 eV against a measured 8.9 (Afanas'ev and Stesmans, 2000)."], "percent_of_stacks_with_a_gap": 20.0, "channel_gap_ev": 1.231, "values": {"electron_barrier_ev": null, "hole_barrier_ev": null, "insulator_gap_ev": 6.926, "density_g_cm3": 1.839, "optical_permittivity": 2.563}, "standard_errors_of_sampling": {"electron_barrier_ev": 0.216, "hole_barrier_ev": 0.167, "insulator_gap_ev": 0.245, "density_g_cm3": 0.032, "optical_permittivity": 0.026}, "standard_deviation_between_stacks_ev": 0.391, "with_the_glass_edges_from": {"r2scan": {"electron_barrier_ev": null, "hole_barrier_ev": null}, "hse06": {"electron_barrier_ev": null, "hole_barrier_ev": null}, "dielectric_dependent_pbe0_at_rest": {"electron_barrier_ev": null, "hole_barrier_ev": null}}, "partly_crystallised_but_counted_with_the_rest": {"stacks": "0 of 10", "cells_of_the_glass": "0 of 6"}, "definitions": "The barrier for holes is the channel's valence edge less the insulator's, and that for electrons is the insulator's conduction edge less the channel's. By our own rule, the glass's valence edge passes over one filled level for every 20 anions, which in oxides usually puts it 0.2 to 0.7 eV under the highest, and with nitrogen can put it further. Its conduction edge passes over up to as many empty levels that are spread over fewer than ten atoms.", "notes_on_the_results": {"why_null": "Most of this design's stacks have no gap, so charge can cross their interfaces and pin the line-up. The mean barriers are left null, as are those of each stack with no gap."}, "run_times": ["r²SCAN and HSE06 on the channel's crystal in our DFT code (8 atoms): 46 s on 16 vCPUs (Intel Xeon).", "melt, quench and vibrations of the glass with PET-MAD, 6 runs (139 atoms): 1,446 to 3,220 s each on 4 vCPUs (AMD EPYC, Intel Xeon).", "r²SCAN relaxation of the glass in our DFT code, 6 runs (139 atoms): 175 to 737 s each on 16 vCPUs (AMD EPYC, Intel Xeon).", "levels of the glass in our DFT code, once with HSE06 and twice with dielectric-dependent PBE0, 6 runs (139 atoms): 303 to 923 s each on 16 vCPUs (AMD EPYC, Intel Xeon).", "melt and quench of the insulator on the channel with PET-MAD, 10 runs (280 atoms): 1,276 to 3,582 s each on 16 vCPUs (AMD EPYC).", "r²SCAN relaxation of the stack in our DFT code, 10 runs (280 atoms): 317 to 791 s each on 16 vCPUs (AMD EPYC, Intel Xeon)."]}